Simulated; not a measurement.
{"formula": "Ba2AgAu4In3", "space_group": "P-4m2", "property": "Mössbauer parameters", "of": {"nucleus": "197Au"}, "method": {"name": "r²SCAN", "program": "dft", "known_error": "Those of linear gold(I) were 11 to 38% too small, and those of square-planar gold(III) up to 1.9 mm/s off, most of all where the measured one is near zero."}, "notes": ["Spin–orbit coupling is left out, which can move the gradients at and beside Au and In. In our tests it moved some heavy elements' by next to nothing, and Bi's in Bi₂Se₃ by over half.", "The line was fitted to shifts from −1.47 to +2.45 mm/s, so one outside that range may be further off."], "caution": "Some of these results are doubtful; see the notes after them.", "structure": {"cell": {"a": 4.849, "c": 11.089}, "sites": [["Ba", "2g", 0, 0.5, 0.25], ["Ag", "1a", 0, 0, 0], ["Au", "1c", 0.5, 0.5, 0.5], ["Au", "1d", 0, 0, 0.5], ["Au", "2g", 0, 0.5, 0.8695], ["In", "1b", 0.5, 0.5, 0], ["In", "2g", 0, 0.5, 0.6207]], "relaxed_in": "r²SCAN", "starting_structure": "a calculated one from the Alexandria database"}, "values": {"sites": {"Au1": {"isomer_shift_mm_per_s": null, "quadrupole_splitting_mm_per_s": 0.65, "Vzz_1e21_V_per_m2": 6.15, "asymmetry": 0, "Vzz_axis": "along c"}, "Au2": {"isomer_shift_mm_per_s": null, "quadrupole_splitting_mm_per_s": 0.32, "Vzz_1e21_V_per_m2": 3.05, "asymmetry": 0, "Vzz_axis": "along c"}, "Au3": {"isomer_shift_mm_per_s": null, "quadrupole_splitting_mm_per_s": 1.14, "Vzz_1e21_V_per_m2": 10.6, "asymmetry": 0.29, "Vzz_axis": "at right angles to c"}}}, "ground_state": {"method": "r²SCAN", "program": "dft", "energy_above_hull_meV_per_atom": 35, "magnetic_order": "none"}, "notes_on_the_results": {"notes": ["The parameters are for atoms at rest. Velocities are for the γ ray of 77.3 keV. The splitting has the sign of eQVzz, for the ground level's tabulated quadrupole moment Q of +547 mb (Stone, IAEA, INDC(NDS)-0833, 2021). A site's number counts its element's sites in the structure's order.", "At Au1 the isomer shift comes out as +4.02 mm/s.", "At Au2 the isomer shift comes out as +3.91 mm/s.", "At Au2, a coarser mesh of k-points changes the quadrupole splitting by 0.02 mm/s.", "At Au3 the isomer shift comes out as +4.19 mm/s.", "By Löwdin's projections in the DFT code, Au1's d orbitals hold 9.67 electrons, and dxy + dx²−y² − (dxz + dyz)/2 − dz² is 0.00, with z along the axis of Vzz; Au2's d orbitals hold 9.67 electrons, and dxy + dx²−y² − (dxz + dyz)/2 − dz² is 0.00, with z along the axis of Vzz; Au3's d orbitals hold 9.69 electrons, and dxy + dx²−y² − (dxz + dyz)/2 − dz² is −0.04, with z along the axis of Vzz. These counts move charge from anions to cations, so they compare only between sites with like neighbours, and to about 0.03 electron. A positive imbalance makes Vzz more positive, but uneven p orbitals, which aren't counted, often outweigh it.", "The isomer shift is against a source in Pt, from the density at the nucleus by a straight line that is fitted to the measured shifts of 12 sites. It misses those by nearly a fifth of their range, so the shift isn't given as a value."]}, "run_times": {"this_property": ["r²SCAN single point with electric field gradients (10 atoms, 1,440 k-points): 5.1 min on 4 vCPUs (Intel Xeon).", "r²SCAN single point with electric field gradients on a coarser k-mesh as a check (10 atoms, 726 k-points): 51 s on 4 vCPUs (Intel Xeon).", "r²SCAN single point (10 atoms, 384 k-points): 59 s on 4 vCPUs (AMD EPYC).", "Together these used 28 vCPU-minutes."]}}